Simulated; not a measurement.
{"formula": "Sc4TaIr5", "space_group": "P4/mmm", "property": "relaxed structure and formation energy", "method": {"name": "r²SCAN", "program": "our DFT code", "known_error": "On alloys and other crystals with few anions or none in our tests, it missed measured formation enthalpies by 0.05 eV per atom and volumes by 1.5% on average. Its competing phases and elements may have used any of our builds. Put on one zero, their energies agreed within 0.13 meV per atom in nine of ten, but about one magnetic run in fifty ended in another state."}, "notes": ["A learned potential took the relaxation's first steps, and DFT finished it. No distortion of lower symmetry was looked for, except any that an order of spins or orbitals brings, so the crystal may be unstable against one.", "The values with spin–orbit coupling rest on a further run, with no atom moved and the spins started along c. All the others leave it out. In our tests on six compounds, our DFT code and VASP differed by 0.01 eV per atom on average in the coupling's effect on the formation energy.", "The hull is built from a list of measured and predicted phases of these elements, in the same method. Most of those were relaxed by a learned potential and then loosely by DFT, which in a few left the potential's cell as it was.", "In our tests the cohesive energies of 22 transition metals missed by 0.4 eV per atom on average, and a compound carries its elements' errors in proportion.", "The states at the Fermi level are averaged over about 0.1 eV.", "A label such as Sc1 counts that element's sites, in the structure's order.", "The formation energy is relative to hcp Sc (ferromagnetic in r²SCAN, unlike the real metal; the moments lower that metal by about 40 meV per Sc atom), bcc Ta and fcc Ir.", "Our list of phases has no other structure of this formula, so none was compared."], "caution": "Some of these results are doubtful; see the notes after them.", "values": {"formation_energy_eV_per_atom": -0.959, "energy_above_hull_meV_per_atom": 69, "cohesive_energy_eV_per_atom": 6.93, "band_gap_eV": 0.0, "states_at_fermi_level_per_eV_per_atom": 0.5, "unenhanced_sommerfeld_coefficient_mJ_per_K2_per_mol_of_atoms": 1.19, "density_g_per_cm3": 13.23, "volume_Å3_per_atom": 16.6, "magnetic_order": "ferrimagnetic", "kind_of_order_is_decided_in_this_method": false, "net_moment_μB_per_formula_unit": 0.16, "formation_energy_with_spin_orbit_eV_per_atom": -0.946, "band_gap_with_spin_orbit_eV": 0.0, "states_at_fermi_level_with_spin_orbit_per_eV_per_atom": 0.51, "dimensions_of_bonding": 3, "is_polar": false, "nearest_neighbours_Å": {"Ta–Ir": 2.73, "Sc–Ir": 2.76}, "neighbours": {"Sc1": "8 Ir (4 at 2.76 and 4 at 2.84 Å), 5 Sc (1 at 3.12 and 4 at 3.25 Å) and 1 Ta at 3.15 Å", "Sc2": "8 Ir (4 at 2.79 and 4 at 2.80 Å) and 6 Sc (1 at 3.12, 1 at 3.14 and 4 at 3.25 Å)", "Ta": "8 Ir at 2.73 Å, 2 Sc at 3.15 Å and 4 Ta at 3.25 Å", "Ir1": "8 Sc at 2.79 Å and 6 Ir (2 at 3.16 and 4 at 3.25 Å)", "Ir2": "4 Ta at 2.73 Å, 4 Sc at 2.84 Å and 6 Ir (1 at 2.96, 1 at 3.20 and 4 at 3.25 Å)", "Ir3": "8 Sc (4 at 2.76 and 4 at 2.80 Å) and 6 Ir (1 at 3.16, 1 at 3.20 and 4 at 3.25 Å)"}, "lowest_mixture_of_other_formulas": [{"formula": "ScIr", "space_group": "Pm-3m", "share_of_atoms": 0.8, "formation_energy_eV_per_atom": -1.122, "structure_is_from": "the Materials Project"}, {"formula": "TaIr", "space_group": "Cmcm", "share_of_atoms": 0.2, "formation_energy_eV_per_atom": -0.652, "structure_is_by_analogy": true}], "energy_above_that_mixture_meV_per_atom": 69}, "structure": {"cell": {"a": 3.253, "c": 15.684}, "sites": [["Sc", "2g", 0, 0, 0.2007], ["Sc", "2g", 0, 0, 0.3998], ["Ta", "1a", 0, 0, 0], ["Ir", "1d", 0.5, 0.5, 0.5], ["Ir", "2h", 0.5, 0.5, 0.0942], ["Ir", "2h", 0.5, 0.5, 0.2983]], "relaxed_in": "r²SCAN", "before_relaxation": {"source": "a calculated one from the Alexandria database", "space_group": "P4/mmm", "cell": {"a": 3.258, "c": 15.834}, "sites": [["Sc", "2g", 0, 0, 0.2011], ["Sc", "2g", 0, 0, 0.3997], ["Ta", "1a", 0, 0, 0], ["Ir", "1d", 0.5, 0.5, 0.5], ["Ir", "2h", 0.5, 0.5, 0.0955], ["Ir", "2h", 0.5, 0.5, 0.2986]]}}, "notes_on_the_results": {"notes": ["Another order lies about as low in the rougher runs, and the net moment is small, so the kind of order isn't decided.", "In a separate calculation of its elastic constants at 0 K, a strain lowered the structure's energy, so it came out mechanically unstable. These values are for it undistorted.", "The TaIr in the mixture lies 11 meV per atom below a measured form, which is in space group Pmma (COD 1523600).", "DFT often gives a metal weak moments that the real one lacks, so this one's may not be real."]}, "run_times": {"relaxation_and_ground_state": ["The learned potential PET-MAD, first guess at the structure, which DFT may not use (10 atoms): 13 s on 4 vCPUs (AMD EPYC).", "Our DFT code, r²SCAN single point, 5 runs (10 atoms): from 8 s (256 k-points, light settings) to 35 s (512 k-points, spin-polarised) on 4 vCPUs (AMD EPYC), summing to 98 s.", "Our DFT code, r²SCAN relaxation (10 atoms, 256 k-points, spin-polarised, 5 steps): 39 s on 16 vCPUs (Intel Xeon).", "Our DFT code, r²SCAN single point with band energies (10 atoms, 512 k-points, bands at 141 k-points, spin-polarised): 21 s on 16 vCPUs (AMD EPYC).", "Our DFT code, r²SCAN single point with density of states, 2 runs (10 atoms, 162 k-points, 1,296-point k-mesh for the density of states, spin-polarised): 15 to 18 s each on 16 vCPUs (AMD EPYC).", "Our DFT code, r²SCAN+SOC single point with density of states (10 atoms, 162 k-points, 1,296-point k-mesh for the density of states): 43 s on 16 vCPUs (AMD EPYC).", "Together these used 44 vCPU-minutes."]}}